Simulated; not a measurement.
{"formula": "La2SbTe", "space_group": "P4/mmm", "property": "optical response and colour of a metal", "method": {"name": "r²SCAN+rVV10", "program": "dft", "known_error": "In our tests on 21 metals, its reflectance near 633 nm missed the measured one by 4 percentage points in the median, but by 19 to 28 in copper, TiN and AuAl₂, and in an earlier test by 38 in VN."}, "notes": ["The spectrum is that of independent particles, without local fields or spin–orbit coupling. The free electrons' damping isn't calculated, but taken as 0.1 eV. The transitions between bands are smeared by 0.1 eV, and their lifetimes, which would smooth peaks and dips, are left out.", "A reflectance is a flat surface's at normal incidence, and the colour is that of its mirror reflection in daylight. They and ε are means over polarisations. The film is free-standing and has that mean ε, and the sunlight is AM1.5G. The sphere is far smaller than the wavelength, and a value for a range is a mean over photon energy.", "r²SCAN+rVV10 misplaces the f levels of La, so the transitions from or to them are unreliable.", "The lowest plasmon is taken as the first energy at which ε₁ rises through zero with an ε₂ under 2, or under 5 if that zero is sharp. The strongest peak of energy loss can lie far higher."], "structure": {"cell": {"a": 4.592, "c": 6.488}, "sites": [["La", "1a", 0, 0, 0], ["La", "1d", 0.5, 0.5, 0.5], ["Sb", "1b", 0, 0, 0.5], ["Te", "1c", 0.5, 0.5, 0]], "relaxed_in": "r²SCAN+rVV10", "starting_structure": "a calculated one from the Alexandria database"}, "values": {"unscreened_plasma_energy_of_free_electrons_eV": 3.81, "polarisation_of_plasmon_and_onset": "none, as they are those of the mean ε", "lowest_plasmon_eV": 1.18, "interband_onset_eV": null, "width_of_clear_window_above_plasmon_eV": 0.0, "reflectance_percent": {"450 nm": 31, "550 nm": 30, "633 nm": 29, "650 nm": 29}, "permittivity_at_633_nm": {"ε1": 7.2, "ε2": 6.1}, "interband_ε2": {"0.5 eV": 4.0, "0.75 eV": 2.2, "1 eV": 0.92, "1.25 eV": 1.6, "1.5 eV": 2.9, "2 eV": 6.0, "3 eV": 7.5, "5 eV": 9.0}, "colour_CIELAB": {"L*": 62, "a*": -1, "b*": -1, "C*": 1}, "sunlight_absorbed_by_an_opaque_piece_percent": 63, "daylight_through_a_10_nm_film_percent": 50, "width_of_hyperbolic_range_eV": 0.0, "absorption_of_a_small_sphere_in_water_um2_per_um3": {"400 to 700 nm": 12, "700 to 1350 nm": 14}, "mean_interband_ε2_from_800_to_2500_nm": 2.2}, "ground_state": {"method": "r²SCAN+rVV10", "program": "dft", "energy_above_hull_meV_per_atom": 0, "magnetic_order": "none"}, "notes_on_the_results": {"notes": ["The free electrons' plasma energy is 3.81 eV (3.8 across c and 3.9 along c). With the transitions between bands, the lowest plasmon lies at 1.18 eV, where the mean ε₁ rises through zero and ε₂, with the free electrons' part, is 2.0. With such a loss a zero counts only if its width is under a fifth of its energy, and this one's width is 0.16 eV, which depends on the assumed damping. By axis, the lowest plasmons are: 1.16 eV across c and 1.22 eV along c.", "Up to 8 eV, the mean ε₂ of the transitions between bands has a local peak of 11 at 5.3 eV. It is already over 1 at 0.3 eV, the lowest energy that is looked at, so no onset is given. But it falls under 1 higher up. Counting only energies below 5 eV, it stays there longest from 0.95 eV, and that stretch ends at 1.14 eV. It is over 1 at the plasmon, so no clear window, in which it would stay under 1, opens there.", "Between 0.5 and 5 eV, a small sphere of it in water absorbs with its most prominent peak at 1.05 eV, where its cross-section for each volume is 52 μm² per μm³ and ε is −3.3 + 1.9i for the polarisation that absorbs most. The sphere's plasmon needs ε₁ near −3.5 and a small ε₂.", "From 5.28 eV to 5.46 eV, ε₁ is negative for one polarisation and positive for another, and that is the widest of several such stretches. But to count as hyperbolic it has to be larger in size than ε₂ in both, and no such range is 0.05 eV wide. Within that stretch it comes nearest at 5.35 eV, where ε is 1.4 + 10i across c and −1.5 + 11i along c."]}, "run_times": {"this_property": ["r²SCAN+rVV10 single point with independent-particle optics (4 atoms, 490 k-points, 245-point k-mesh for the optics, 89 bands, k·p interpolation between the k-points): 37 s on 4 vCPUs (AMD EPYC)."]}}